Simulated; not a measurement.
{"formula": "Ca2CuAu3Ga4", "space_group": "P-4m2", "property": "Mössbauer parameters", "of": {"nucleus": "197Au"}, "method": {"name": "r²SCAN", "program": "dft", "known_error": "Those of linear gold(I) were 11 to 38% too small, and those of square-planar gold(III) up to 1.9 mm/s off, most of all where the measured one is near zero."}, "notes": ["Spin–orbit coupling is left out, which can move the gradients at and beside Au. In our tests it moved some heavy elements' by next to nothing, and Bi's in Bi₂Se₃ by over half.", "The line was fitted to shifts from −1.47 to +2.45 mm/s, so one outside that range may be further off."], "values": {"sites": {"Au1": {"isomer_shift_mm_per_s": null, "quadrupole_splitting_mm_per_s": 0.54, "Vzz_1e21_V_per_m2": 5.14, "asymmetry": 0, "Vzz_axis": "along c"}, "Au2": {"isomer_shift_mm_per_s": null, "quadrupole_splitting_mm_per_s": -0.42, "Vzz_1e21_V_per_m2": -3.89, "asymmetry": 0.2, "Vzz_axis": "along c (towards a neighbouring Ga)"}}}, "structure": {"cell": {"a": 4.267, "c": 10.756}, "sites": [["Ca", "2g", 0, 0.5, 0.2446], ["Cu", "1a", 0, 0, 0], ["Au", "1b", 0.5, 0.5, 0], ["Au", "2g", 0, 0.5, 0.6402], ["Ga", "1c", 0.5, 0.5, 0.5], ["Ga", "1d", 0, 0, 0.5], ["Ga", "2g", 0, 0.5, 0.8752]], "relaxed_in": "r²SCAN", "starting_structure": "a calculated one from the Alexandria database"}, "ground_state": {"method": "r²SCAN", "program": "dft", "energy_above_hull_meV_per_atom": 21, "magnetic_order": "none"}, "notes_on_the_results": {"notes": ["The parameters are for atoms at rest. Velocities are for the γ ray of 77.3 keV. The splitting has the sign of eQVzz, for the ground level's tabulated quadrupole moment Q of +547 mb (Stone, IAEA, INDC(NDS)-0833, 2021). A site's number counts its element's sites in the structure's order.", "At Au1 the isomer shift comes out as +4.07 mm/s.", "At Au2 the isomer shift comes out as +4.89 mm/s.", "By Löwdin's projections in the DFT code, Au1's d orbitals hold 9.57 electrons, and dxy + dx²−y² − (dxz + dyz)/2 − dz² is 0.00, with z along the axis of Vzz; Au2's d orbitals hold 9.56 electrons, and dxy + dx²−y² − (dxz + dyz)/2 − dz² is 0.00, with z along the axis of Vzz. These counts move charge from anions to cations, so they compare only between sites with like neighbours, and to about 0.03 electron. A positive imbalance makes Vzz more positive, but uneven p orbitals, which aren't counted, often outweigh it.", "The isomer shift is against a source in Pt, from the density at the nucleus by a straight line that is fitted to the measured shifts of 12 sites. It misses those by nearly a fifth of their range, so the shift isn't given as a value."]}, "run_times": {"this_property": ["r²SCAN single point with electric field gradients (10 atoms, 1,960 k-points): 2.8 min on 4 vCPUs (Intel Xeon).", "r²SCAN single point with electric field gradients on a coarser k-mesh as a check (10 atoms, 968 k-points): 38 s on 4 vCPUs (Intel Xeon).", "r²SCAN single point (10 atoms, 432 k-points): 42 s on 4 vCPUs (AMD EPYC).", "Together these used 17 vCPU-minutes."]}}